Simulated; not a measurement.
{"formula": "La3PuO4Cl4", "space_group": "Pmm2", "property": "effective masses", "method": {"name": "r²SCAN without spin–orbit coupling or phonons, as the bare bands' conductivity masses, averaged over each edge's carriers at 300 K", "program": "The DFT code and BoltzTraP2 26.3.1"}, "notes": ["A carrier's mass is the harmonic mean over directions.", "The distance to the next band is the least at one k-point, among the states within 0.1 eV of the edge.", "A density-of-states mass is that of one band with both spins which would hold as many carriers.", "The moments are held in their order, which a real crystal may have lost at 300 K. Another order, even of nearly the same energy, can halve or double a heavy mass.", "Values are capped at 50 mₑ. A heavier mass is only rough, and the interpolation's noise can make it far too light.", "In reality an actinide's 5f bands are much changed by spin–orbit coupling and by correlation, which are left out, so the figures for any edge that is made of them are only a rough guide.", "Coordinates of k are in the reciprocal axes of the conventional cell.", "The remaining notes are on the crystal's structure and ground state.", "A partly filled 5f shell has several states in r²SCAN, and a calculation can end in one that is up to 0.1 eV per atom above the lowest, with another gap and another ranking of the magnetic orders.", "r²SCAN puts the filled 5f levels of plutonium too high and the empty ones too low, so the real gap may be much wider than r²SCAN's, as it was by 1.5 to 2 eV in our tests of three dioxides.", "With spin–orbit coupling a gap in r²SCAN is usually too narrow, so it needn't be nearer the real one than the gap without.", "r²SCAN can choose the wrong magnetic order, or give one to a crystal that really has none."], "caution": "Some of these results are doubtful; see the notes after them.", "structure": {"cell": {"a": 4.1, "b": 8.184, "c": 6.915}, "sites": [["La", "1a", 0, 0, 0], ["La", "2h", 0.5, 0.2504, 0.3539], ["Pu", "1b", 0, 0.5, 0.0093], ["O", "1c", 0.5, 0, 0.1774], ["O", "1d", 0.5, 0.5, 0.1773], ["O", "2g", 0, 0.2532, 0.1757], ["Cl", "1a", 0, 0, 0.5452], ["Cl", "1b", 0, 0.5, 0.5498], ["Cl", "2h", 0.5, 0.253, 0.8106]], "relaxed_in": "r²SCAN", "starting_structure": "a calculated one, made by putting other elements into a structure from the Materials Project or the Crystallography Open Database and relaxing it with the learned potential PET-OMat"}, "values": {"electron_mass_mₑ": 11, "electron_masses_by_direction_mₑ": {"along a": 5.1, "along b": 17, "along c": 40}, "electron_density_of_states_mass_mₑ": 5.4, "effective_density_of_conduction_states_at_300_K_per_cm3": 3.1e+20, "conduction_bottom_at": "zone-boundary point k = (0, 0, 0.5)", "distance_to_the_next_conduction_band_of_its_spin_eV": 0.17, "distance_to_the_conduction_bottom_of_the_other_spin_eV": 1.0, "hole_mass_mₑ": 33, "hole_masses_by_direction_mₑ": {"along a": 12, "along c": "over 50", "along b": "over 50"}, "hole_density_of_states_mass_mₑ": 10, "effective_density_of_valence_states_at_300_K_per_cm3": 8.2e+20, "valence_top_at": "zone-boundary point k = (0.5, 0, 0.5)", "distance_to_the_next_valence_band_of_its_spin_eV": 0.05, "distance_to_the_valence_top_of_the_other_spin_eV": 2.78}, "ground_state": {"method": "r²SCAN", "program": "dft", "energy_above_hull_meV_per_atom": 4, "magnetic_order": "ferromagnetic", "kind_of_order_is_decided_in_this_method": false}, "notes_on_the_results": {"notes": ["Spin–orbit coupling, which is left out, takes much of r²SCAN's gap, so the real masses may be far from these, and even several times lighter.", "Holes, whose edge lies at the zone-boundary point k = (0.5, 0, 0.5): 12.5 mₑ along a, 120 along c and 390 along b, with a harmonic mean of 33.0. Their density-of-states mass, that of one band with both spins which would hold as many carriers as all their valleys do, is 10.2 mₑ. At the edge's own wavevector, the next band of its spin lies 0.13 eV lower. Among the states within 0.1 eV of the edge, that vertical distance falls to about 0.05 eV. The other spin's edge lies about 2.78 eV lower.", "HSE06 puts the conduction bottom at Γ, so the electrons' masses may differ from these.", "The gap of these bands, 0.82 eV, is well under HSE06's, 3.21, so their edges may be other states than the real ones, or have other shapes.", "The remaining notes are on the crystal's structure and ground state.", "The ground state's moments on plutonium are the spins alone, without the orbital moments that spin–orbit coupling brings. The real moments on plutonium, and their order, may be quite different, or they may vanish.", "The magnetic order is undecided, since the lowest states are too close to rank with confidence."], "on_the_method": {"known_error": "We have no test on magnets or on bands as narrow as its electrons' and holes', whose masses depend strongly on the functional, and whose real carriers often hop as small polarons."}}, "run_times": {"this_property": ["r²SCAN single point with band energies, 4 runs (12 atoms, 192 k-points, spin-polarised): from 61 s (bands at 40 k-points) to 3.0 min (bands at 320 k-points) on 16 vCPUs (Intel Xeon), summing to 8.2 min.", "BoltzTraP2, band interpolation and Boltzmann transport (12 atoms, 5 bands, 54 irreducible k-points): 3 s on 4 vCPUs (AMD EPYC).", "Together these used 2.2 vCPU-hours."]}}